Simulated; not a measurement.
{"formula": "CsYCuBr5", "space_group": "C2/c", "property": "effective masses", "method": {"name": "r²SCAN+rVV10 without spin–orbit coupling or phonons, as the bare bands' conductivity masses, averaged over each edge's carriers at 300 K", "program": "The DFT code and BoltzTraP2 26.3.1", "known_error": "We have no test on bands as narrow as its holes', whose masses depend strongly on the functional, and whose real carriers often hop as small polarons, while in our tests the electrons' masses of 12 semiconductors were 8% off HSE06's."}, "notes": ["A carrier's mass is the harmonic mean over directions.", "The distance to the next band is the least at one k-point, among the states within 0.1 eV of the edge.", "The remaining notes are on the crystal's structure and ground state.", "r²SCAN binds monovalent Cu in halides too weakly against divalent Cu and the metal, by 0.3 to 0.5 eV for each Cu atom in our tests against measurement. So it makes the real CuCl, CuBr and CuI unstable, and halides with less Cu too stable.", "r²SCAN+rVV10 puts Cu's and Ag's filled d levels too high, so such a compound's gap is typically 1 to 2 eV too narrow, and can close."], "values": {"electron_mass_mₑ": 0.85, "electron_masses_by_direction_mₑ": {"at 10° from c": 0.52, "along b": 1.1, "at 10° from the normal to the bc plane": 1.4}, "electron_density_of_states_mass_mₑ": 0.84, "effective_density_of_conduction_states_at_300_K_per_cm3": 1.9e+19, "conduction_bottom_at": "Γ", "distance_to_the_next_conduction_band_eV": 0.33, "hole_mass_mₑ": 5.6, "hole_masses_by_direction_mₑ": {"along b": 3.4, "at 4° from a": 5.2, "at 4° from the normal to the ab plane": 21}, "hole_density_of_states_mass_mₑ": 7.6, "effective_density_of_valence_states_at_300_K_per_cm3": 5.2e+20, "valence_top_at": "Γ", "distance_to_the_next_valence_band_eV": 0.0}, "structure": {"cell": {"a": 9.263, "b": 12.256, "c": 10.345, "beta": 111.1}, "sites": [["Cs", "4e", 0, 0.3604, 0.25], ["Y", "4a", 0, 0, 0], ["Cu", "4e", 0, 0.6898, 0.25], ["Br", "4e", 0, 0.0777, 0.25], ["Br", "8f", 0.1091, 0.2063, 0.6062], ["Br", "8f", 0.2, 0.415, 0.9376]], "relaxed_in": "r²SCAN+rVV10", "starting_structure": "a calculated one from the Alexandria database"}, "ground_state": {"method": "r²SCAN+rVV10", "program": "dft", "energy_above_hull_meV_per_atom": 70, "magnetic_order": "none"}, "run_times": {"this_property": ["r²SCAN+rVV10 single point with band energies, 5 runs (16 atoms, 18 k-points): from 11 s (bands at 32 k-points) to 46 s (bands at 320 k-points) on 16 vCPUs (Intel Xeon), summing to 3.0 min.", "BoltzTraP2, band interpolation and Boltzmann transport (16 atoms, 12 bands, 481 irreducible k-points): 4 s on 4 vCPUs (Intel Xeon).", "Together these used 49 vCPU-minutes."]}}